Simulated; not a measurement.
{"title": "Co-reactant's ligand exchange, on amorphous InGaZnO₄ with 6.9 OH per nm²: first Zr(NEtMe)₄ binds at O–H and loses NEtMe as HNEtMe; and in this step H₂O replaces the grafted group's NEtMe with OH, releasing HNEtMe", "sort": "co-reactant's ligand exchange", "process": "Steps of this sort occur in a co-reactant's half-cycle of atomic layer deposition. These molecules and this surface are one of many combinations that were calculated for comparison, and need not be a working process.", "equation": "O–Zr(NEtMe)₃* + H₂O → O–Zr(NEtMe)₂(OH)* + HNEtMe", "notation": "A star marks what is bound to the surface. The atoms before a grafted atom count the surface's hydrogens that its ligands have taken, and it may be bonded to more. NEtMe is ethylmethylamido.", "surface": "amorphous InGaZnO₄ with 6.9 OH per nm², carrying the product of O–H* + Zr(NEtMe)₄ → O–Zr(NEtMe)₃* + HNEtMe. Its Zr atom is bonded to one O and one OH of the face's own", "molecules": ["Zr(NEtMe)₄, tetrakis(ethylmethylamido)zirconium (TEMAZ)", "H₂O, water", "HNEtMe, ethylmethylamine"], "series": [{"series": "on several surfaces: first Zr(NEtMe)₄ binds at X–H and loses NEtMe as HNEtMe; and in this step H₂O replaces the grafted group's NEtMe with OH, releasing HNEtMe", "what_changes": "the surface", "here": "amorphous InGaZnO₄ with 6.9 OH per nm²"}, {"series": "on amorphous InGaZnO₄ with 6.9 OH per nm²: first M(NEtMe)₄ binds at O–H and loses NEtMe as HNEtMe; and in this step H₂O replaces the grafted group's NEtMe with OH, releasing HNEtMe", "what_changes": "the central atom M", "here": "Zr"}, {"series": "on amorphous InGaZnO₄ with 6.9 OH per nm²: first ZrL₄ binds at O–H and loses L as HL; and in this step H₂O replaces the grafted group's L with OH, releasing HL", "what_changes": "the ligand L", "here": "NEtMe"}], "method": {"slab": "The slab was cut from a glass that the learned potential PET-MAD-S 1.6 quenched from the melt, and that r²SCAN+rVV10 relaxed to zero stress. Its lower part is held, and carries three split water molecules. That potential placed the water, and annealed the slab, and r²SCAN+rVV10 then chose among several forms. This is one patch of 1.2 nm² of one glass, whose sites differ from each other and from other patches'. For this record DFT relaxed all but the 49 held atoms of the slab's 141 (Ga₁₂In₁₂Zn₁₂ZrC₉H₃₇N₃O₅₅), in a periodic cell of 10.83 by 10.76 Å at 88° (1.16 nm²) that is 30 Å high.", "dft": "Plane-wave PAW DFT in our DFT code, with a cutoff of 540 eV (around which the plane waves fade out), the Γ point alone, Gaussian smearing of 0.01 eV and a dipole correction. Each gas is one molecule in a box, at the same cutoff. Structures were converged on r²SCAN+rVV10's own forces, to 0.03 eV/Å unless a doubt says otherwise, by our optimiser, in which a learned potential only chooses the next point. Each energy is then a single point with a search for lower electronic states, magnetic ones included. The values in HSE06-D3(BJ), rev-vdW-DF2 and RPBE are such single points on r²SCAN+rVV10's structures, and not those methods' own minima or saddles. RPBE has no dispersion term, so can put a state that dispersion binds, as it does a large adsorbed molecule, far too high.", "search": "Paths were searched with the potential PET-MAD (PET-MAD-S 1.6, learned from r²SCAN without spin), with D3(BJ) added. From 9 choices of reacting atoms it relaxed 316 poses with the bonds half made, tried to climb from 37 of them to saddles, and drove the bonds from 20 other starts, and found 40 paths, repeats included. The choices were of these sorts: at the grafted Zr, with the molecule's hydrogen going straight to the NEtMe; at the grafted Zr, with the molecule's proton passed on by an OH bonded to two Zn; at the grafted Zr, with the molecule's proton passed on by an OH bonded to one Ga and one In; at the grafted Zr, with the molecule's proton passed on by an OH bonded to one Ga and one Zr. A second learned potential made 190 further searches for saddles and relaxed 200 poses of the adsorbed gas. 5 of the lowest paths were then tried in DFT. The record gives one that runs downhill from the gas if there is one, and otherwise the lowest, preferring those without side reactions. Each saddle has a negative curvature in DFT, and was followed down on both sides. A lower path, or another reaction altogether, may exist. Any barrier between the gas and the path's start wasn't searched for in DFT.", "zero_point_terms": "They are harmonic, from the vibrations of 15 atoms at and around the reacting bonds, with all the others held. Each is for r²SCAN+rVV10's own states, and needn't suit a method whose value is between others. None is given for a value whose free molecule isn't wholly among those atoms.", "warnings": "The optimiser's points go through the program's interface for dynamics, which can warn of a trajectory's energy whenever the search jumps to an unrelated structure. A real change of electronic state at a given structure shows against its single point, and is then listed as a doubt."}, "known_errors": ["This sort of step missed our check against measurements. Against 4 measured apparent activation energies, of silanes with silica's OH and of water with Al–CH₃, with zero-point terms added, r²SCAN+rVV10 was off by 0.27 eV on average (31% of their mean size), and too low in 2. On the same structures the error was 0.26 eV (30%) in HSE06-D3(BJ), 0.28 eV (33%) in rev-vdW-DF2, 0.48 eV (56%) in RPBE. Of 5 differences over 0.3 eV between those cases, r²SCAN+rVV10 had the right sign in 3, and was off by 0.45 eV (55%) on average. One reference was measured in supercritical CO₂, and one is our slope through two measured rates. No barrier of a metal precursor, or on a nitride, was checked. As a rough test of energies, one molecule's ligand exchanges in r²SCAN+rVV10 released this share of a whole cycle's measured heat, which includes the film's condensation: 72% for Al₂O₃.", "In 97 random steps of this kind, searched with one potential, a second search with twice the tries found a path more than 0.1 eV lower, or one with no barrier, in 16, where barriers averaged 0.9 eV. Three slower ones hadn't ended, and neither search can find a mechanism that wasn't among its routes.", "On our structures, mostly of non-metals, VASP's single points repeated 133 of r²SCAN+rVV10's barriers to 0.008 eV on average (1% of their mean size), and 159 reaction energies to 0.012 eV (1%). A finer k-mesh moved such values by under 0.01 eV on average (under 1%), and by 0.17 eV at most.", "Energies are electronic ones, extrapolated to no smearing, with no zero-point, thermal or entropy terms and no spin–orbit coupling. They hold for this slab and coverage, and the slab's size wasn't varied for this case."], "doubts": ["Some of these results are doubtful; see the notes after them."], "reacting_bonds": {"site_and_mechanism": "at the grafted Zr, with the molecule's proton passed on by an OH bonded to two Zn", "bonds_to_form": ["Zr105–O142", "H143–O61", "H98–N108"], "bonds_to_break": ["O142–H143", "O61–H98"], "bonds_free_to_break_or_stay": ["Zr105–N108"]}, "outcome": "One saddle was found on the path. The path's largest rise is from the path's end to the products apart.", "values": [{"quantity": "barrier"}, {"quantity": "saddle's energy from the gas", "definition": "The energy of the saddle less that of the reactants apart. It's negative where the saddle lies below the gas's level.", "eV": {"r²SCAN+rVV10": -0.84, "HSE06-D3(BJ)": -0.54, "rev-vdW-DF2": -0.61, "RPBE": 0.78}, "agreement": "The slab's 3 methods with dispersion agree on the sign, and span 0.30 eV, or 36% of r²SCAN+rVV10's value. RPBE, without dispersion, has the opposite sign to r²SCAN+rVV10.", "zero_point_term_to_add_eV": {"r²SCAN+rVV10": 0.04}}, {"quantity": "reverse barrier"}, {"quantity": "largest rise", "definition": "Each method's own largest rise from one state to a later one, between the reactants and the products, among the states that it calculated. In r²SCAN+rVV10 it's from the path's end to the products apart.", "eV": {"r²SCAN+rVV10": 0.7, "HSE06-D3(BJ)": 0.55, "rev-vdW-DF2": 0.52, "RPBE": 0.78}, "agreement": "The slab's 3 methods with dispersion span 0.18 eV, or 26% of r²SCAN+rVV10's value."}, {"quantity": "adsorption energy", "definition": "The energy of the path's start less that of the reactants apart. It's negative where the gas binds, before it reacts. Only places near the reacting sites were searched.", "eV": {"r²SCAN+rVV10": -1.12, "HSE06-D3(BJ)": -0.87, "rev-vdW-DF2": -0.88, "RPBE": 0.54}, "agreement": "The slab's 3 methods with dispersion agree on the sign, and span 0.25 eV, or 22% of r²SCAN+rVV10's value. RPBE, without dispersion, has the opposite sign to r²SCAN+rVV10.", "zero_point_term_to_add_eV": {"r²SCAN+rVV10": 0.11}}, {"quantity": "reaction energy", "definition": "The energy of the products apart less that of the reactants apart. It's negative where the step releases energy. The surface after was relaxed from this path's end, and may not be in its lowest form.", "eV": {"r²SCAN+rVV10": -1.1, "HSE06-D3(BJ)": -1.0, "rev-vdW-DF2": -1.02, "RPBE": -1.15}, "agreement": "The slab's 3 methods with dispersion agree on the sign, and span 0.10 eV, or 9% of r²SCAN+rVV10's value. RPBE, without dispersion, has the same sign as r²SCAN+rVV10."}, {"quantity": "reaction energy to the lowest product found", "definition": "The same equation's energy, to the lowest product of a separate search over sites and conformers, which a learned potential proposed and DFT relaxed. No path to that product was calculated. This case's series take this value. Its route or site, before it relaxed: at the grafted Zr, with the molecule's proton passed on by an OH bonded to two Zn. In it O61 is bonded to H143, Zn75 and Zn73; Zr105 is bonded to O97, O66, N120, O142 and N132; O142 is bonded to H144, Zn60 and Zr105; H143 is bonded to O61. The surface has also rebuilt (Ga58–O67 formed, and O66–Ga81, O67–Zn73 and Zn75–O99 parted), which the value includes.", "eV": {"r²SCAN+rVV10": -1.59, "HSE06-D3(BJ)": -1.61, "rev-vdW-DF2": -1.5, "RPBE": -1.65}, "agreement": "The slab's 3 methods with dispersion agree on the sign, and span 0.11 eV, or 7% of r²SCAN+rVV10's value. RPBE, without dispersion, has the same sign as r²SCAN+rVV10."}, {"quantity": "reaction energy before anything leaves", "definition": "The energy of the path's end less that of the reactants apart.", "eV": {"r²SCAN+rVV10": -1.8, "HSE06-D3(BJ)": -1.55, "rev-vdW-DF2": -1.54, "RPBE": -0.55}, "agreement": "The slab's 3 methods with dispersion agree on the sign, and span 0.26 eV, or 14% of r²SCAN+rVV10's value. RPBE, without dispersion, has the same sign as r²SCAN+rVV10.", "zero_point_term_to_add_eV": {"r²SCAN+rVV10": 0.16}}, {"quantity": "desorption energy of what leaves", "definition": "The energy of the products apart less that of the path's end. It includes the surface's relaxation afterwards, and no barrier to it was searched for.", "eV": {"r²SCAN+rVV10": 0.7, "HSE06-D3(BJ)": 0.55, "rev-vdW-DF2": 0.52, "RPBE": -0.61}, "agreement": "The slab's 3 methods with dispersion agree on the sign, and span 0.18 eV, or 26% of r²SCAN+rVV10's value. RPBE, without dispersion, has the opposite sign to r²SCAN+rVV10."}], "states": {"about": "All of these are r²SCAN+rVV10's, unless a key names another method. An atom's number is its place in the cell, and a bonded neighbour is any atom within about 1.3 times the sum of the covalent radii, which at a saddle can be a mere contact. Energies count from the surface before the step, with any arriving gas far away. An imaginary wavenumber is from DFT's curvature along a direction that the optimiser's model gave, so its size is a lower limit. Stiff vibrations are the harmonic ones above 1300 cm⁻¹, of the atoms around the reacting bonds alone. A slab's gap and edges are those of the whole thin slab at its k-points, surface states and underside included, so they aren't the material's own. Where a molecule has no bound empty level, its LUMO is a state of its box. The dipole is the whole cell's, and is positive where its positive end is on top.", "in_order": [{"state": "the surface before the step", "is": "a minimum", "lengths_Å": {"H98–N108": 2.31, "O61–H98": 0.97, "Zr105–N108": 2.09}, "stiff_vibrations_per_cm": [3709], "bonded_neighbours_Å": {"O61": "H98 0.97, Zn60 1.97, Zn75 1.98", "H98": "O61 0.97", "Zr105": "O97 1.92, O66 2.29, N108 2.09, N120 2.09, N132 2.34", "N108": "C107 1.45, C109 1.46, Zr105 2.09"}, "bader_charges_e": {"O61": -1.26, "H98": 0.59, "Zr105": 2.48, "N108": -1.26}, "gap_eV": {"r²SCAN+rVV10": 0.94, "HSE06-D3(BJ)": 1.84}, "band_edges_from_the_vacuum_eV": {"r²SCAN+rVV10": {"highest_filled": -4.57, "lowest_empty": -3.64}, "HSE06-D3(BJ)": {"highest_filled": -5.16, "lowest_empty": -3.33}}, "dipole_e_Å": -0.13}, {"state": "the arriving gas", "is": "a molecule of H₂O", "lengths_Å": {"O142–H143": 0.96}, "stiff_vibrations_per_cm": [1642, 3811, 3913], "bonded_neighbours_Å": {"O142": "H143 0.96, H144 0.96", "H143": "O142 0.96"}, "bader_charges_e": {"O142": -1.13, "H143": 0.57}, "homo_lumo_gap_eV": {"r²SCAN+rVV10": 7.22, "HSE06-D3(BJ)": 7.97}}, {"state": "the path's start", "is": "a minimum", "energy_eV": -1.12, "lengths_Å": {"Zr105–O142": 2.24, "H143–O61": 1.71, "H98–N108": 2.58, "O142–H143": 0.99, "O61–H98": 0.97, "Zr105–N108": 2.1}, "stiff_vibrations_per_cm": [1633, 3190, 3258, 3703], "bonded_neighbours_Å": {"O61": "H98 0.97, Zn75 2.00, Zn60 2.01", "H98": "O61 0.97", "Zr105": "O97 2.01, O66 2.17, O142 2.24, N108 2.10, N120 2.24, N132 2.37", "N108": "C109 1.45, C107 1.46, Zr105 2.10", "O142": "H143 0.99, H144 0.99, Zr105 2.24", "H143": "O142 0.99"}, "bader_charges_e": {"O61": -1.26, "H98": 0.6, "Zr105": 2.57, "N108": -1.25, "O142": -1.29, "H143": 0.63, "sum over the atoms from the gas": -0.02}, "gap_eV": {"r²SCAN+rVV10": 0.85, "HSE06-D3(BJ)": 1.7}, "dipole_e_Å": -0.31}, {"state": "the saddle", "is": "a saddle", "energy_eV": -0.84, "lengths_Å": {"Zr105–O142": 2.28, "H143–O61": 1.75, "H98–N108": 1.47, "O142–H143": 0.99, "O61–H98": 1.11, "Zr105–N108": 2.24}, "angles_deg": {"H143–O142–Zr105": 107, "N108–Zr105–O142": 79, "O142–H143–O61": 155, "H98–O61–H143": 75, "O61–H98–N108": 168, "Zr105–N108–H98": 97}, "imaginary_wavenumber_per_cm": 282, "stiff_vibrations_per_cm": [1390, 1574, 1680, 3164, 3217], "bonded_neighbours_Å": {"O61": "H98 1.11, Zn75 1.96, Zn60 1.96", "H98": "O61 1.11", "Zr105": "O97 1.99, O66 2.17, O142 2.28, N120 2.09, N108 2.24, N132 2.39", "N108": "C109 1.47, C107 1.47, Zr105 2.24", "O142": "H143 0.99, H144 0.99, Zr105 2.28", "H143": "O142 0.99"}, "bader_charges_e": {"O61": -1.29, "H98": 0.57, "Zr105": 2.55, "N108": -1.22, "O142": -1.29, "H143": 0.64}, "gap_eV": {"r²SCAN+rVV10": 0.64, "HSE06-D3(BJ)": 1.52}, "dipole_e_Å": -0.3}, {"state": "the path's end", "is": "a minimum", "energy_eV": -1.8, "lengths_Å": {"Zr105–O142": 2.08, "H143–O61": 0.97, "H98–N108": 1.02, "O142–H143": 1.94, "O61–H98": 2.17, "Zr105–N108": 2.5}, "stiff_vibrations_per_cm": [1487, 3407, 3588, 3681], "bonded_neighbours_Å": {"O61": "H143 0.97, Zn60 1.95, Zn75 1.96", "H98": "N108 1.02", "Zr105": "O97 1.99, O142 2.08, O66 2.17, N120 2.08, N132 2.40, N108 2.50, C121 2.81", "N108": "H98 1.02, C109 1.47, C107 1.49, Zr105 2.50", "O142": "H144 0.97, Zr105 2.08", "H143": "O61 0.97"}, "bader_charges_e": {"O61": -1.3, "H98": 0.4, "Zr105": 2.56, "N108": -1.09, "O142": -1.26, "H143": 0.61}, "gap_eV": {"r²SCAN+rVV10": 1.06, "HSE06-D3(BJ)": 1.97}, "dipole_e_Å": -0.03}, {"state": "the surface after the step", "is": "a minimum", "lengths_Å": {"Zr105–O142": 2.06, "H143–O61": 0.96, "O142–H143": 3.09}, "stiff_vibrations_per_cm": [3542, 3766], "bonded_neighbours_Å": {"O61": "H143 0.96, Zn75 1.95, Zn60 1.97", "Zr105": "O97 1.94, O142 2.06, O66 2.14, N120 2.04, N132 2.36", "O142": "H144 0.97, Zr105 2.06", "H143": "O61 0.96"}, "bader_charges_e": {"O61": -1.24, "Zr105": 2.52, "O142": -1.28, "H143": 0.58}, "gap_eV": {"r²SCAN+rVV10": 1.3, "HSE06-D3(BJ)": 2.22}, "band_edges_from_the_vacuum_eV": {"r²SCAN+rVV10": {"highest_filled": -4.91, "lowest_empty": -3.61}, "HSE06-D3(BJ)": {"highest_filled": -5.51, "lowest_empty": -3.29}}, "dipole_e_Å": -0.12}, {"state": "the leaving gas", "is": "a molecule of C₃H₉N", "lengths_Å": {"H98–N108": 1.01}, "stiff_vibrations_per_cm": [1472, 3492], "bonded_neighbours_Å": {"H98": "N108 1.01", "N108": "H98 1.01, C109 1.45, C107 1.45"}, "bader_charges_e": {"H98": 0.33, "N108": -1.03}, "homo_lumo_gap_eV": {"r²SCAN+rVV10": 5.15, "HSE06-D3(BJ)": 5.6}}]}, "structures": {"about": "Positions in Å of the reacting groups and the atoms that hold them, with the vacuum along +z. The slab is periodic in its plane, so two bonded atoms may be printed a cell apart. The minima and saddles are r²SCAN+rVV10's.", "the path's start": "Zn60 4.15 8.73 14.07; O61 2.98 8.75 15.71; O66 6.60 5.66 16.03; Zn75 1.85 10.33 15.21; O97 5.96 8.42 17.01; H98 3.45 8.91 16.54; Zr105 5.42 6.57 17.60; C106 1.73 6.82 19.92; C107 2.49 6.83 18.60; N108 3.81 7.44 18.63; C109 3.75 8.83 19.05; H110 2.29 6.31 20.71; H111 1.51 7.83 20.26; H112 0.78 6.30 19.78; H113 1.86 7.36 17.86; H114 2.58 5.81 18.23; H115 4.69 9.34 18.81; H116 2.93 9.38 18.55; H117 3.59 8.93 20.13; N120 5.15 4.49 18.39; C121 5.98 3.32 18.18; N132 7.66 6.55 18.37; O142 3.94 6.27 15.94; H143 3.43 7.10 15.79; H144 4.21 5.86 15.08", "the saddle": "Zn60 4.12 8.68 14.13; O61 2.92 8.66 15.68; O66 6.55 5.79 16.11; Zn75 1.92 10.28 15.22; O97 6.23 8.67 17.14; H98 3.34 8.58 16.71; Zr105 5.44 6.91 17.60; C106 1.83 8.01 19.84; C107 2.37 7.70 18.44; N108 3.69 8.23 18.09; C109 3.91 9.57 18.65; H110 2.51 7.72 20.63; H111 1.62 9.08 19.95; H112 0.89 7.47 19.98; H113 1.62 8.10 17.73; H114 2.38 6.61 18.29; H115 4.82 9.99 18.23; H116 3.08 10.25 18.41; H117 4.02 9.55 19.74; N120 4.87 5.66 19.18; C121 5.05 4.25 18.87; N132 7.70 6.56 18.33; O142 3.93 6.20 16.05; H143 3.33 6.97 15.86; H144 4.21 5.82 15.18", "the path's end": "Zn60 4.12 8.64 14.10; O61 2.86 8.66 15.59; O66 6.56 5.81 16.19; Zn75 1.86 10.30 15.22; O97 6.08 8.67 17.16; H98 3.80 8.99 17.52; Zr105 5.43 6.87 17.72; C106 1.84 8.02 20.03; C107 2.30 8.17 18.60; N108 3.73 8.55 18.44; C109 4.16 9.60 19.37; H110 2.48 7.35 20.59; H111 1.79 8.97 20.55; H112 0.83 7.59 20.03; H113 1.68 8.95 18.11; H114 2.14 7.24 18.06; H115 5.15 9.94 19.07; H116 3.47 10.46 19.34; H117 4.20 9.22 20.39; N120 4.91 5.83 19.45; C121 4.99 4.44 19.05; N132 7.73 6.55 18.36; O142 3.88 6.22 16.49; H143 2.96 7.90 16.18; H144 4.12 6.06 15.56"}, "notes_on_the_results": {"doubts": ["Another proposed path, which might be lower, came to nothing in DFT. It reacted in another way first.", "One of the potential's lowest adsorbed complexes reacted as DFT relaxed it, by this step or another, so there may be a way with no barrier, or a deeper well before the saddle."]}, "run_times": ["search for the lowest product with the learned potential PET-MAD and D3(BJ), 2 runs (144 to 154 atoms): 944 to 1,161 s each on 16 vCPUs (AMD EPYC).", "first guesses at the step's saddles with the learned potential PET-MAD and D3(BJ), 2 runs (144 to 154 atoms): 841 to 1,074 s each on 16 vCPUs (AMD EPYC).", "relaxations with a learned potential, and not DFT, 3 runs (131 to 144 atoms): 35 to 88 s each on one shared H100.", "checks of the proposed structures with the learned potential PET-MAD and D3(BJ), 3 runs (144 to 154 atoms): 85 to 410 s each on 8 vCPUs (AMD EPYC, Intel Xeon).", "r²SCAN+rVV10 relaxation in our DFT code, with the learned potential PET-MAD choosing the steps, 15 runs (105 to 144 atoms): 58 to 254 s each on 16 vCPUs (AMD EPYC, Intel Xeon).", "r²SCAN+rVV10 single point in our DFT code, with a search for lower electronic states, 18 runs (105 to 144 atoms): 77 to 316 s each on 16 vCPUs (AMD EPYC, Intel Xeon).", "r²SCAN+rVV10 relaxation of a molecule in our DFT code, with the learned potential PET-MAD choosing the steps (49 atoms): 73 s on 16 vCPUs (AMD EPYC).", "r²SCAN+rVV10 single point of a molecule in our DFT code, with a search for lower electronic states (49 atoms): 75 s on 16 vCPUs (AMD EPYC).", "search for the step's paths with the learned potential PET-MAD and D3(BJ) (144 atoms): 7,703 s on 16 vCPUs (AMD EPYC).", "searches for saddles and their ends with a learned potential, and not DFT, 3 runs (144 atoms): 40 to 793 s each on one shared H100.", "turning groups about their bonds, with no energies: 4 s on 4 vCPUs (AMD EPYC).", "r²SCAN+rVV10 relaxation of a molecule in our DFT code, with the learned potential PET-MAD choosing the steps, 3 runs (3 to 13 atoms): 12 to 53 s each on 8 vCPUs (AMD EPYC, Intel Xeon).", "r²SCAN+rVV10 single point of a molecule in our DFT code, with a search for lower electronic states, 3 runs (3 to 13 atoms): 15 to 54 s each on 8 vCPUs (AMD EPYC, Intel Xeon).", "r²SCAN+rVV10 search for saddles and their ends in our DFT code, with the learned potential PET-MAD choosing the steps (144 atoms): 2,812 s on 16 vCPUs (AMD EPYC).", "rev-vdW-DF2 single point in our DFT code, with a search for lower electronic states, 2 runs (131 to 141 atoms): 78 to 79 s each on 16 vCPUs (Intel Xeon).", "RPBE single point in our DFT code, with a search for lower electronic states, 2 runs (131 to 141 atoms): 55 to 93 s each on 16 vCPUs (Intel Xeon).", "HSE06-D3(BJ) single point in our DFT code, with a search for lower electronic states, 2 runs (131 to 141 atoms): 16 to 22 s each on one H100.", "ωB97M-V single point in our DFT code, with a search for lower electronic states (131 atoms): 902 s on 16 vCPUs (AMD EPYC).", "rev-vdW-DF2 single point of a molecule in our DFT code, with a search for lower electronic states, 2 runs (3 to 13 atoms): 11 to 39 s each on 8 vCPUs (AMD EPYC).", "RPBE single point of a molecule in our DFT code, with a search for lower electronic states, 2 runs (3 to 13 atoms): 6 to 20 s each on 8 vCPUs (AMD EPYC).", "HSE06-D3(BJ) single point of a molecule in our DFT code, with a search for lower electronic states, 2 runs (3 to 13 atoms): 12 to 33 s each on 8 vCPUs (AMD EPYC).", "rev-vdW-DF2 single points on 4 structures in our DFT code, with a search for lower electronic states (144 atoms): 580 s on 16 vCPUs (Intel Xeon).", "RPBE single points on 4 structures in our DFT code, with a search for lower electronic states (144 atoms): 381 s on 16 vCPUs (Intel Xeon).", "HSE06-D3(BJ) single points on 4 structures in our DFT code, with a search for lower electronic states (144 atoms): 93 s on one H100.", "r²SCAN+rVV10 force constants by finite differences in our DFT code, 5 runs (131 to 144 atoms): 816 to 1,666 s each on 16 vCPUs (AMD EPYC, Intel Xeon).", "r²SCAN+rVV10 force constants by finite differences in our DFT code, 2 runs (3 to 13 atoms): 35 to 122 s each on 8 vCPUs (AMD EPYC, Intel Xeon)."]}